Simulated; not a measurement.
{"series": "Capture at the levels of Cl_C–Mg_Si in 4H-SiC", "what_changes": "the charge", "about": "These values are gathered from the members' own records, and the series may have further members that aren't given here. A pair of members is compared in the methods that have both. The methods disagree on it if two put it in opposite orders, each by more than any stated margin, and it's otherwise too close to tell if one is within that margin. Signs are counted likewise. A percentage is null where the mean size is within the margin. Agreement between methods doesn't show that they're right.", "quantities": [{"quantity": "the level above the valence band, in eV", "methods_and_checks": ["DFT, in supercells of 120 to 224 sites, with the screened hybrid HSE06, r²SCAN with 1/ε∞ of exact exchange (DD-r²SCAN), the middle-range hybrid HISS and plain r²SCAN. Each has its own band edges and its own curves, along the line between the two charges' minima. A small v is a vacancy. HSE06's levels passed their lab check, missing 55 measured ones, mostly in Si, Ge and GaN, by 0.13 eV on average (10% of the gap), while HISS's and r²SCAN's failed it. HSE06's differences within a host missed by 0.14 eV, nearly their own mean size, its only three in oxides were about 0.4 eV too shallow, and no gate oxide or silicon nitride was checked."], "members": [{"member": "(+1/0)", "note": "It lies on the hexagonal site of C and the quasi-cubic site of Si. Its own record has further notes.", "HSE06": 2.48, "DD-r²SCAN": 2.55, "HISS": 2.83, "r²SCAN": 1.99}, {"member": "(0/-1)", "note": "It lies on the hexagonal site of C and the quasi-cubic site of Si. Its own record has further notes.", "HSE06": 2.8, "DD-r²SCAN": 2.98, "HISS": 3.21, "r²SCAN": 2.39}], "agreement": {"margin": 0.03, "all methods": {"on_each_member's_sign": {"agree": 2, "disagree": 0}, "on_each_pair's_order": {"disagree": 0}}, "DD-r²SCAN against HSE06": {"on_each_member's_sign": {"agree": 2, "disagree": 0}, "on_each_pair's_order": {"disagree": 0}, "mean_difference": 0.125, "mean_absolute_difference_as_percent_of_the_mean_size": 4.7, "mean_absolute_difference_in_changes_between_members_as_percent_of_their_mean_size": 34.4}, "HISS against HSE06": {"on_each_member's_sign": {"agree": 2, "disagree": 0}, "on_each_pair's_order": {"disagree": 0}, "mean_difference": 0.38, "mean_absolute_difference_as_percent_of_the_mean_size": 14.4, "mean_absolute_difference_in_changes_between_members_as_percent_of_their_mean_size": 18.8}, "r²SCAN against HSE06": {"on_each_member's_sign": {"agree": 2, "disagree": 0}, "on_each_pair's_order": {"disagree": 0}, "mean_difference": -0.45, "mean_absolute_difference_as_percent_of_the_mean_size": 17.0, "mean_absolute_difference_in_changes_between_members_as_percent_of_their_mean_size": 25.0}}}, {"quantity": "the mean of the two charges' relaxation energies, in eV", "methods_and_checks": ["DFT, in supercells of 120 to 224 sites, with the screened hybrid HSE06, r²SCAN with 1/ε∞ of exact exchange (DD-r²SCAN), the middle-range hybrid HISS and plain r²SCAN. Each has its own band edges and its own curves, along the line between the two charges' minima. A small v is a vacancy. These missed their lab check: 20 in HSE06, mostly in GaN, were too large by 0.17 eV on average (53% of their mean), as an offset and not a factor, though changes within a host were good to 28%."], "members": [{"member": "(+1/0)", "note": "It lies on the hexagonal site of C and the quasi-cubic site of Si. Its own record has further notes.", "HSE06": 0.57, "DD-r²SCAN": 0.67, "HISS": 0.69, "r²SCAN": 0.57}, {"member": "(0/-1)", "note": "It lies on the hexagonal site of C and the quasi-cubic site of Si. Its own record has further notes.", "HSE06": 0.47, "DD-r²SCAN": 0.51, "HISS": 0.56, "r²SCAN": 0.43}], "agreement": {"margin": 0.03, "all methods": {"on_each_member's_sign": {"agree": 2, "disagree": 0}, "on_each_pair's_order": {"disagree": 0}}, "DD-r²SCAN against HSE06": {"on_each_member's_sign": {"agree": 2, "disagree": 0}, "on_each_pair's_order": {"disagree": 0}, "mean_difference": 0.07, "mean_absolute_difference_as_percent_of_the_mean_size": 13.5, "mean_absolute_difference_in_changes_between_members_as_percent_of_their_mean_size": 60.0}, "HISS against HSE06": {"on_each_member's_sign": {"agree": 2, "disagree": 0}, "on_each_pair's_order": {"disagree": 0}, "mean_difference": 0.105, "mean_absolute_difference_as_percent_of_the_mean_size": 20.2, "mean_absolute_difference_in_changes_between_members_as_percent_of_their_mean_size": 30.0}, "r²SCAN against HSE06": {"on_each_member's_sign": {"agree": 2, "disagree": 0}, "on_each_pair's_order": {"disagree": 0}, "mean_difference": -0.02, "mean_absolute_difference_as_percent_of_the_mean_size": 3.8, "mean_absolute_difference_in_changes_between_members_as_percent_of_their_mean_size": 40.0}}}, {"quantity": "the classical barrier to capturing an electron, in eV, where the level is in the gap and the curves give one under 2.5", "methods_and_checks": ["DFT, in supercells of 120 to 224 sites, with the screened hybrid HSE06, r²SCAN with 1/ε∞ of exact exchange (DD-r²SCAN), the middle-range hybrid HISS and plain r²SCAN. Each has its own band edges and its own curves, along the line between the two charges' minima. A small v is a vacancy. These missed their lab check: half of 16 in HSE06 were 0.12 to 2.3 eV where the measured activation energy is under 0.09, so a high one doesn't show that the real capture is slow."], "members": [{"member": "(+1/0)", "note": "It lies on the hexagonal site of C and the quasi-cubic site of Si. Its own record has further notes. HISS's and r²SCAN's rest on an extended curve. In HSE06 the carrier moves to other atoms on the way to the conduction band, and the curves follow it.", "HSE06": 0.09, "HISS": 0.02, "r²SCAN": 0.01}, {"member": "(0/-1)", "note": "It lies on the hexagonal site of C and the quasi-cubic site of Si. Its own record has further notes.", "HSE06": 0.0, "DD-r²SCAN": 0.0, "HISS": 0.0, "r²SCAN": 0.02}], "agreement": {"margin": 0.03, "all methods": {"on_each_member's_sign": {"agree": 0, "disagree": 0, "too_close_to_tell": 2}, "on_each_pair's_order": {"agree": 0, "disagree": 0}}, "HISS against HSE06": {"on_each_member's_sign": {"agree": 0, "disagree": 0, "too_close_to_tell": 2}, "on_each_pair's_order": {"agree": 0, "disagree": 0}, "mean_difference": -0.035, "mean_absolute_difference_as_percent_of_the_mean_size": 77.8, "mean_absolute_difference_in_changes_between_members_as_percent_of_their_mean_size": 77.8}, "r²SCAN against HSE06": {"on_each_member's_sign": {"agree": 0, "disagree": 0, "too_close_to_tell": 2}, "on_each_pair's_order": {"agree": 0, "disagree": 0}, "mean_difference": -0.03, "mean_absolute_difference_as_percent_of_the_mean_size": 111.1, "mean_absolute_difference_in_changes_between_members_as_percent_of_their_mean_size": 111.1}}}, {"quantity": "the classical barrier to capturing a hole, in eV, where the level is in the gap and the curves give one under 2.5", "methods_and_checks": ["DFT, in supercells of 120 to 224 sites, with the screened hybrid HSE06, r²SCAN with 1/ε∞ of exact exchange (DD-r²SCAN), the middle-range hybrid HISS and plain r²SCAN. Each has its own band edges and its own curves, along the line between the two charges' minima. A small v is a vacancy. These missed their lab check: half of 16 in HSE06 were 0.12 to 2.3 eV where the measured activation energy is under 0.09, so a high one doesn't show that the real capture is slow."], "members": [{"member": "(+1/0)", "note": "It lies on the hexagonal site of C and the quasi-cubic site of Si. Its own record has further notes. DD-r²SCAN's and HISS's rest on an extended curve."}, {"member": "(0/-1)", "note": "It lies on the hexagonal site of C and the quasi-cubic site of Si. Its own record has further notes. HSE06's is over 2.5. r²SCAN's rests on an extended curve."}]}]}